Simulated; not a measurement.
{"formula": "CaPd2Al9", "space_group": "I4_1/amd", "property": "orbital make-up of the electronic states", "method": {"name": "r²SCAN, with Löwdin's projections of the states", "program": "our DFT code", "known_error": "In our tests on 61 crystals, our DFT code and VASP agreed within 0.05 eV on a centre and 1 point on a share nine times in ten, but another choice of orbitals often changes a share by 10 to 60% of itself, and typically moves a centre by 0.1 eV, or by 0.3 for an early metal's d and 0.7 for a metal's p."}, "notes": ["Our DFT code projects the states on free atoms' orbitals, made orthogonal by Löwdin's method, and our own script averages over energy, so counts and shares are approximate.", "A shell's centre is the mean energy of the middle 80% of its filled states, over all its element's atoms, and its marks are the means around their 10% and 90% points. Its count includes its share of the bonds, so a formally empty shell has one too.", "Energies are from the Fermi level, and states are counted down to −12 eV, or −17 for Al 3p. A shell may have gaps between its marks, so its centre is a mean and needn't be a level. Weight in a distant band can pull a mark far out, and the centre too.", "Densities of states are of both spins, and are converged to about 5%, except beside narrow peaks and in dips. Those at the Fermi level are averaged over about 0.1 eV, so beside a steep edge they take in its tail.", "The rest of the states lies in shells that aren't named, such as most elements' outer s, or in no orbital, as between the atoms. Most metals' empty p shells aren't projected on, so their neighbours' counts and shares take in part of that weight.", "The empty d shell of Ca is projected on for the shares, and not for the counts.", "The d shell of Ca is wide enough to take in part of the neighbours' states, so its weight at the Fermi level can be too high."], "structure": {"origin_choice": 2, "cell": {"a": 10.778, "c": 7.044}, "sites": [["Ca", "4a", 0, 0.75, 0.125], ["Pd", "8d", 0, 0, 0.5], ["Al", "4b", 0, 0.25, 0.375], ["Al", "32i", 0.1222, 0.049, 0.182]], "relaxed_in": "r²SCAN", "starting_structure": "a calculated one from the Alexandria database"}, "values": {"filled_shells": {"Pd 4d": {"electrons_per_atom": 9.3, "centre_eV": -4.71, "lower_mark_eV": -6.2, "upper_mark_eV": -2.9}, "Al 3p": {"electrons_per_atom": 2.3, "centre_eV": -4.21, "lower_mark_eV": -8.5, "upper_mark_eV": -0.9}}, "states_at_the_fermi_level_per_eV_per_atom": 0.34, "mean_states_per_eV_per_atom_in_ranges_from_the_fermi_level": {"−1.5 to 0 eV": 0.29, "−0.3 to 0 eV": 0.34, "0 to 0.3 eV": 0.34, "0 to 1.5 eV": 0.4}, "shares_at_the_fermi_level_percent": {"Al 3p": 48, "Pd 4d": 7, "Ca 3d": 7, "the rest": 38}, "states_at_the_fermi_level_per_eV_per_atom_of_its_element": {"Ca 3d": 0.27, "Pd 4d": 0.15, "Al 3p": 0.22}}, "ground_state": {"method": "r²SCAN", "program": "our DFT code", "energy_above_hull_meV_per_atom": 50, "magnetic_order": "none"}, "notes_on_the_results": {"notes": ["Within 1.5 eV of the Fermi level the density of states, per eV and atom and averaged over about 0.1 eV, is highest (0.47) at +1.25 eV. Within 1.5 eV of the Fermi level it is lowest (0.20) at −1.40 eV."]}, "run_times": {"this_property": ["Our DFT code, r²SCAN single point with density of states, 2 runs (24 atoms, 6×6×6 k-mesh, 11×11×11 k-mesh for the density of states): 24 s each on 16 vCPUs (AMD EPYC).", "Of these, the runs added for the analysis of the shells (methods run: r²SCAN) used 6.4 vCPU-minutes.", "Of these, the runs added for the analysis of the Fermi level (methods run: r²SCAN) used 6.4 vCPU-minutes.", "A calculation may also rest on runs that weren't added for it."]}}